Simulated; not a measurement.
{"formula": "CoIn2SnO6", "space_group": "R3", "property": "orbital make-up of the electronic states", "method": {"name": "r²SCAN+U (U = 2.3 eV on Co), with Löwdin's projections of the states", "program": "our DFT code", "known_error": "In our tests on eleven compounds of Cr to Ni, VASP's U, which acts on other orbitals than our DFT code's, gave the d states 1 to 9 points more of the valence edge, in one made the lowest empty state another band's, and moved the d states' centre up by up to 0.4 eV and the anion's p down by up to 0.6 in the five where those were compared, while another choice of orbitals often changes a share by 10 to 60% of itself."}, "notes": ["Our DFT code projects the states on free atoms' orbitals, made orthogonal by Löwdin's method, and our own script averages over energy, so counts and shares are approximate.", "A shell's centre is the mean energy of the middle 80% of its filled states, over all its element's atoms, and its marks are the means around their 10% and 90% points. Its count includes its share of the bonds, so a formally empty shell has one too.", "What a shell has below the lowest energy that is counted, as in the 2s bands of N, O and F, is left out, so its count can be short.", "Energies are from the valence-band top, and states are counted down to −12 eV, or −17 for In 5s and Sn 5s. A shell may have gaps between its marks, so its centre is a mean and needn't be a level. Weight in a distant band can pull a mark far out, and the centre too.", "The U lowers the filled states of the shell that it acts on and raises the empty ones, so these figures depend on its size.", "The shares of the highest filled and the lowest empty state are means over any states that are degenerate with them. Those within 0.3 eV can differ, since a flatter band nearby can outweigh that state.", "The rest of the states lies in shells that aren't named, such as most elements' outer s, or in no orbital, as between the atoms. At the lowest empty state it is so large that the named shells are a poor description. Most metals' empty p shells aren't projected on, so their neighbours' counts and shares take in part of that weight.", "These states are calculated without spin–orbit coupling, which would split In 5p and Sn 5p.", "The remaining notes are on the crystal's structure and ground state.", "In our tests on oxides, the gap in r²SCAN with a U missed measured ones by 0.5 eV on average, and was about as often too wide as too narrow.", "r²SCAN+U can choose the wrong magnetic order, or give one to a crystal that really has none."], "caution": "The crystal's structure or ground state is in some doubt; see the notes after the results.", "structure": {"cell": {"a": 5.403, "c": 14.301}, "sites": [["Co", "3a", 0, 0, 0], ["In", "3a", 0, 0, 0.2167], ["In", "3a", 0, 0, 0.718], ["Sn", "3a", 0, 0, 0.5067], ["O", "9b", 0.012, 0.7123, 0.6056], ["O", "9b", 0.0205, 0.3131, 0.1075]], "relaxed_in": "r²SCAN+U (U = 2.3 eV on Co)", "starting_structure": "a calculated one from the Alexandria database"}, "values": {"filled_shells": {"Co 3d": {"electrons_per_atom": 7.2, "centre_eV": -2.33, "lower_mark_eV": -4.9, "upper_mark_eV": -0.2}, "In 5s": {"electrons_per_atom": 0.6, "centre_eV": -5.33, "lower_mark_eV": -6.4, "upper_mark_eV": -3.1}, "In 5p": {"electrons_per_atom": 0.7, "centre_eV": -3.66, "lower_mark_eV": -5.4, "upper_mark_eV": -1.9}, "Sn 5s": {"electrons_per_atom": 0.7, "centre_eV": -6.78, "lower_mark_eV": -7.1, "upper_mark_eV": -4.3}, "Sn 5p": {"electrons_per_atom": 0.9, "centre_eV": -4.21, "lower_mark_eV": -5.6, "upper_mark_eV": -2.2}, "O 2p": {"electrons_per_atom": 5.0, "centre_eV": -2.8, "lower_mark_eV": -5.5, "upper_mark_eV": -1.0}}, "shares_within_0.3_eV_of_the_valence_band_top_percent": {"Co 3d": 65, "O 2p": 32, "In 5p": 1, "the rest": 1}, "shares_within_0.3_eV_of_the_conduction_band_bottom_percent": {"In 5s": 33, "Sn 5s": 13, "O 2p": 10, "In 5p": 3, "Sn 5p": 1, "the rest": 39}, "shares_of_the_highest_filled_state_percent": {"Co 3d": 57, "O 2p": 41, "the rest": 2}, "shares_of_the_lowest_empty_state_percent": {"In 5s": 36, "Sn 5s": 14, "O 2p": 5, "Sn 5p": 1, "In 5p": 1, "the rest": 43}}, "ground_state": {"method": "r²SCAN+U", "program": "our DFT code", "energy_above_hull_meV_per_atom": 26, "magnetic_order": "antiferromagnetic"}, "notes_on_the_results": {"notes": ["The remaining notes are on the crystal's structure and ground state.", "The electrons with a U may settle in several states, and this is the lowest that a search found in this cell."]}, "run_times": {"this_property": ["Our DFT code, r²SCAN+U single point with density of states (20 atoms, 100 k-points, 700-point k-mesh for the density of states, spin-polarised): 4.0 min on 16 vCPUs (AMD EPYC)."]}}